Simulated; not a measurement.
{"formula": "Li2AgZnF8", "space_group": "Cmmm", "property": "Bader charges", "method": {"name": "r²SCAN, with Bader's analysis of the density", "program": "our DFT code", "known_error": "In our tests on over 100 crystals, our DFT code's and VASP's mean charges of an element differed by 0.01 e in the median, and by about 0.3 e at most, in perchlorates, where our DFT code's match a calculation with all the electrons."}, "notes": ["Sites are numbered by element in the order of the structure's list, and are given only where an element's atoms differ by 0.05 e or more.", "A Bader charge is not an oxidation state: in a salt it's usually smaller, and in an alloy it also counts how the atoms share the space.", "Our own script averages the atoms' charges, and gives any maximum of the density on a bond between two like atoms of a non-metal or metalloid to those atoms.", "Electrons between the atoms, as in an electride, count as an atom's unless the density has a maximum there.", "The remaining notes are on the crystal's structure and ground state.", "Without a U, r²SCAN can turn an insulating oxide or halide with moments into a metal.", "r²SCAN can give a metal moments that are too large, or that the real one lacks, and can choose the wrong order."], "caution": "The crystal's structure or ground state is in some doubt; see the notes after the results.", "structure": {"cell": {"a": 6.315, "b": 6.639, "c": 6.375}, "sites": [["Li", "4k", 0, 0, 0.2721], ["Ag", "2b", 0.5, 0, 0], ["Zn", "2c", 0.5, 0, 0.5], ["F", "4g", 0.1938, 0, 0], ["F", "4h", 0.2014, 0, 0.5], ["F", "8n", 0, 0.3031, 0.2477]], "relaxed_in": "r²SCAN", "starting_structure": "a calculated one from the Alexandria database"}, "values": {"mean_charges_e": {"Li": 0.92, "Ag": 1.73, "Zn": 1.59, "F": -0.65}, "charges_of_unlike_sites_e": {"F1": -0.57, "F2": -0.75, "F3": -0.63}, "mean_basin_volumes_Å3": {"Li": 3.0, "Ag": 11.5, "Zn": 8.4, "F": 13.5}}, "ground_state": {"method": "r²SCAN", "program": "our DFT code", "energy_above_hull_meV_per_atom": 28, "magnetic_order": "ferromagnetic", "kind_of_order_is_decided_in_this_method": false}, "notes_on_the_results": {"notes": ["The remaining notes are on the crystal's structure and ground state.", "The crystal's relaxation began in space group C2/m with 12 atoms in the primitive cell, and ended within 0.03 Å of the higher symmetry of space group Cmmm.", "The magnetic order is undecided, since the lowest states are too close to rank with confidence."]}, "run_times": {"this_property": ["Our DFT code, r²SCAN single point with Bader charges (12 atoms, 768 k-points, spin-polarised): 50 s on 16 vCPUs (Intel Xeon)."]}}